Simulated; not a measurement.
{"formula": "KHgBe2F8", "space_group": "C2/m", "property": "relaxed structure and formation energy", "method": {"name": "r²SCAN", "program": "dft", "known_error": "On oxides and halides in our tests, it missed measured formation enthalpies by 0.07 eV per atom and volumes by 1% on average. Its competing phases and elements may have used any of our builds. Put on one zero, their energies agreed within 0.13 meV per atom in nine of ten, but about one magnetic run in fifty ended in another state."}, "notes": ["A learned potential took the relaxation's first steps, and DFT finished it. No distortion of lower symmetry was looked for, except any that an order of spins or orbitals brings, so the crystal may be unstable against one.", "The values with spin–orbit coupling rest on a further run, with no atom moved and the spins started along c. All the others leave it out.", "The hull is built from a list of measured and predicted phases of these elements, in the same method. Most of those were relaxed by a learned potential and then loosely by DFT, which in a few left the potential's cell as it was.", "A label such as F1 counts that element's sites, in the structure's order.", "The formation energy is relative to bcc K, solid Hg, hcp Be and F₂ molecules.", "Our list of phases has no other structure of this formula, so none was compared.", "Its gap is called direct or indirect in the zone of the magnetic cell, which is twice as large as the crystal's primitive cell and folds its bands.", "r²SCAN can choose the wrong magnetic order, or give one to a crystal that really has none."], "caution": "Some of these results are doubtful; see the notes after them.", "structure": {"cell": {"a": 7.833, "b": 5.471, "c": 8.089, "beta": 96.8}, "sites": [["K", "2a", 0, 0, 0], ["Hg", "2c", 0, 0, 0.5], ["Be", "4i", 0.3909, 0, 0.7284], ["F", "4i", 0.265, 0, 0.5508], ["F", "4i", 0.3073, 0, 0.8826], ["F", "8j", 0.0004, 0.2657, 0.2877]], "relaxed_in": "r²SCAN", "before_relaxation": {"source": "a calculated one from the Alexandria database", "space_group": "C2/m", "cell": {"a": 8.073, "b": 5.564, "c": 8.182, "beta": 95.1}, "sites": [["K", "2a", 0, 0, 0], ["Hg", "2c", 0, 0, 0.5], ["Be", "4i", 0.3851, 0, 0.722], ["F", "4i", 0.2688, 0, 0.5535], ["F", "4i", 0.305, 0, 0.8815], ["F", "8j", 0.0059, 0.2658, 0.2869]]}}, "values": {"formation_energy_eV_per_atom": -2.642, "energy_above_hull_meV_per_atom": 78, "cohesive_energy_eV_per_atom": 3.97, "band_gap_eV": 0.23, "gap_is_direct": false, "least_direct_gap_eV": 0.27, "density_g_per_cm3": 3.95, "volume_Å3_per_atom": 14.34, "magnetic_order": "antiferromagnetic", "kind_of_order_is_decided_in_this_method": true, "net_moment_μB_per_formula_unit": 0.0, "formation_energy_with_spin_orbit_eV_per_atom": -2.645, "band_gap_with_spin_orbit_eV": 0.25, "dimensions_of_bonding": 3, "is_polar": false, "nearest_neighbours_Å": {"Be–F": 1.48, "Hg–F": 2.07, "K–F": 2.69}, "neighbours": {"K": "10 F (2 at 2.69, 4 at 2.74 and 4 at 3.21 Å)", "Hg": "6 F (2 at 2.07 and 4 at 2.25 Å) [HgF₆ octahedron, angles 80 to 100°]", "Be": "4 F (1 at 1.48, 2 at 1.55 and 1 at 1.64 Å) [BeF₄ tetrahedron, uneven bonds, angles 102 to 117°]", "F1": "1 Be at 1.64 Å and 1 Hg at 2.07 Å", "F2": "1 Be at 1.48 Å and 3 K (1 at 2.69 and 2 at 3.21 Å)", "F3": "1 Be at 1.55 Å, 1 Hg at 2.25 Å and 1 K at 2.74 Å"}, "shortest_distances_of_other_pairs_Å": {"Hg–Be": 3.38, "K–Be": 3.55}, "lowest_mixture_of_other_formulas": [{"formula": "BeF2", "space_group": "P3_121", "share_of_atoms": 0.5, "formation_energy_eV_per_atom": -3.503, "structure_is_from": "the Materials Project"}, {"formula": "KHgF4", "space_group": "I4/mcm", "share_of_atoms": 0.5, "formation_energy_eV_per_atom": -1.938, "structure_is_by_analogy": true}], "energy_above_that_mixture_meV_per_atom": 78}, "notes_on_the_results": {"notes": ["Through its 6 F, Hg shares corners with 6 Be. Through its 4 F, Be shares corners with 3 Hg. That count leaves out K.", "Spin–orbit coupling changes the gap by at most a third, and on average narrows the direct gaps by under a third of the least one, so the bands are taken not to be inverted by it.", "In r²SCAN, a gap as narrow as this crystal's is often half the real one, or less."]}, "run_times": {"relaxation_and_ground_state": ["The learned potential PET-MAD, first guess at the structure, which DFT may not use (12 atoms): 9 s on 4 vCPUs (Intel Xeon).", "r²SCAN single point, 2 runs (12 atoms): 11 s (63 k-points, spin-polarised) and 16 s (192 k-points, light settings) on 4 vCPUs (Intel Xeon).", "r²SCAN single point, 12 runs (spin-polarised): from 7 s (12 atoms, 200 k-points, light settings) to 52 s (24 atoms, 288 k-points) on 16 vCPUs, summing to 3.9 min.", "r²SCAN relaxation (12 atoms, 256 k-points, spin-polarised, 10 steps): 48 s on 16 vCPUs (Intel Xeon).", "r²SCAN single point with band energies, 3 runs (24 atoms, spin-polarised): from 16 s (48 k-points, bands at 15 k-points) to 4.3 min (288 k-points, bands at 215 k-points) on 16 vCPUs (Intel Xeon), summing to 5.5 min.", "r²SCAN+SOC single point with band energies, 2 runs (24 atoms, 48 k-points): 44 s (bands at 15 k-points) and 69 s (with a search for the band edges over many further k-points) on 16 vCPUs (Intel Xeon).", "Together these used 3.2 vCPU-hours."]}}